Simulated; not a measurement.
{"formula": "TlPd3O4", "space_group": "Fm-3m", "property": "electronic permittivity and Born charges", "method": {"name": "HSE06 perturbation theory, with the ions held, on the structure from r²SCAN", "program": "dft", "known_error": "In our tests of HSE06 on 19 crystals without moments, the electronic permittivity was typically 2% from the measured one, and at worst 35% too low."}, "notes": ["The indices and the reflectance, at normal incidence, hold well below the gap and above the vibrations, and the polarisability is by Clausius and Mossotti's relation.", "Tensors have x along a and y in the plane of a and b, and a Born tensor is that of the atom at its site's listed position, with a row for each direction of the field. An element's sites are numbered in the structure's order.", "The structure's stability wasn't tested in HSE06.", "The values leave out spin–orbit coupling.", "The remaining notes are on the crystal's structure and ground state.", "In our tests on compounds of Rh, Ir, Pd, Pt or Au with oxygen or a halogen, the gap in r²SCAN was typically 30 to 50% narrower than HSE06's, which may itself be too wide.", "With spin–orbit coupling a gap in r²SCAN is usually too narrow, so it needn't be nearer the real one than the gap without."], "caution": "Some of these results are doubtful; see the notes after them.", "values": {"electronic_permittivity": 7.9, "refractive_index": 2.81, "principal_refractive_indices": [2.811, 2.811, 2.811], "birefringence": 0.0, "reflectance_below_the_gap": 0.226, "electronic_polarisability_Å3_per_formula_unit": 18.5, "electronic_permittivity_tensor": [[7.9, 0, 0], [0, 7.9, 0], [0, 0, 7.9]], "born_charges_e": [{"site": "Tl1", "mean": 3.72}, {"site": "Tl2", "mean": 2.37}, {"site": "Pd", "mean": 1.15, "tensor": [[2.47, 0, 0], [0, 0.49, 2.1], [0, 2.1, 0.49]]}, {"site": "O", "mean": -1.62, "tensor": [[-1.62, 0.41, 0.41], [0.41, -1.62, 0.41], [0.41, 0.41, -1.62]]}]}, "structure": {"cell": {"a": 9.621}, "sites": [["Tl", "4a", 0, 0, 0], ["Tl", "4b", 0.5, 0.5, 0.5], ["Pd", "24d", 0, 0.25, 0.25], ["O", "32f", 0.1418, 0.1418, 0.1418]], "relaxed_in": "r²SCAN", "starting_structure": "a calculated one from the Materials Project"}, "ground_state": {"method": "r²SCAN", "program": "dft", "energy_above_hull_meV_per_atom": 0, "magnetic_order": "none"}, "notes_on_the_results": {"notes": ["Where the gap without exact exchange is narrow or closed, as it is here, HSE06's electronic permittivity can be far off."]}, "run_times": {"this_property": ["HSE06 single point (16 atoms, 3×3×3 k-mesh): 10 s on 16 vCPUs (AMD EPYC).", "HSE06 DFPT permittivity and Born charges with their ground state (16 atoms, 3×3×3 k-mesh, further k-points of its own for the field's response): 42 s on 16 vCPUs (AMD EPYC).", "Together these used 14 vCPU-minutes."]}}